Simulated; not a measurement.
{"formula": "CaSnO3", "space_group": "Pnma", "property": "point defect", "of": {"defect": "Al on Sn's site"}, "method": {"name": "HSE06 supercell at one k-point, with the atoms held where r²SCAN left them after a search in PBEsol, and corrected for its size", "program": "VASP 6.6.1, with our DFT code for the band gap and the permittivities, and pydefect 0.10.1 for the correction", "known_error": "Only two deep acceptors' levels were checked, which were 0.06 and 0.13 eV deeper than measured; it binds localised holes less deeply than our study in r²SCAN, by up to 2 eV in the widest gaps."}, "notes": ["Charges from +3 to −1 were calculated, in a supercell of 80 atoms whose images lie 11.0 Å apart. There, at one mean-value k-point, away from Γ, VASP relaxed 15 defect structures with PBEsol, and then, with r²SCAN, the best at each charge that the defect held. A relaxation stops, often at its first step in the second functional, once it is predicted to gain under 4 meV more in the first or 8 meV in the second, and that gain is counted. One that runs out of steps may have up to 50 meV left. The size correction (after Kumagai and Oba) uses a static permittivity of 14 to 21 by axis.", "VASP then ran HSE06 on six of the defect's structures and on the perfect cell, with the atoms held. Those are the states that were stable in r²SCAN or might become so, and the hybrid hasn't tested any other charge. The valence-band top is the perfect cell's highest level, moved by r²SCAN's step from its k-point to the true top, and the gap of 4.2 eV is HSE06's by our DFT code. These values leave out spin–orbit coupling, which hardly changes the ground state's gap.", "Only the nearest neighbours are listed, so longer bonds may be left out.", "The remaining notes are on the crystal's structure and ground state.", "The gap in r²SCAN is typically 20 to 30% too narrow, by our tests."], "caution": "Some of these results are doubtful; see the notes after them.", "values": {"host_band_gap_eV": 4.19, "stable_charges": [2, -1], "transition_levels": [{"charges": "+2/-1", "above_valence_band_eV": 1.07, "below_conduction_band_eV": 3.12}]}, "structure": {"cell": {"a": 5.684, "b": 7.894, "c": 5.513}, "sites": [["Ca", "4c", 0.0533, 0.25, 0.4859], ["Sn", "4a", 0, 0, 0], ["O", "4c", 0.4614, 0.25, 0.6036], ["O", "8d", 0.2013, 0.5543, 0.6979]], "relaxed_in": "r²SCAN", "starting_structure": "a measured one from the Crystallography Open Database"}, "ground_state": {"method": "r²SCAN", "program": "our DFT code", "energy_above_hull_meV_per_atom": 0, "magnetic_order": "none"}, "notes_on_the_results": {"notes": ["As the Fermi level rises through the gap, the defect's charge goes from +2 to −1. (+2/−1) lies 1.07 eV above the valence-band top and 3.12 eV below the conduction-band bottom. It takes more than one electron at once (negative U), and there the charge +1 lies 0.98 eV higher and 0 lies 0.11 eV higher.", "Counting from the valence-band top, the study from r²SCAN's energies, in the same gap, has (+3/+2) at 0.17 eV; (+2/0) unsettled at 0.88 eV; (0/−1) at 1.32 eV. That study's energy at a charge of 0 isn't plain r²SCAN's, whose self-interaction tends to spread a carrier. The trapped hole's energy is taken from its orbital, as calculated in the same structure without that carrier.", "At a charge of −1, it has 6 O at 1.97 Å, where Sn had 6 O at 2.06 Å. At a charge of +2, with one unpaired electron and 80% of the atoms' spin on two O, it has 5 O at 1.76 to 1.97 Å, where Sn had 6 O at 2.06 Å (of which 1 O is now 2.47 Å away), and lies 0.5 Å off the site, and one O atom has moved 1.6 Å off its site.", "At a charge of +2, HSE06 leaves a force of 1.3 eV/Å, net of any in the perfect cell, on an atom, so that state might gain up to some tenths of an eV by relaxing. With self-interaction taken out, the study in r²SCAN traps a hole 1.32 eV from the valence-band top, at a charge of 0. Methods can differ by half an eV or more on such a carrier, even on one structure.", "HSE06 often makes so wide a gap too narrow, by a few tenths of an eV or, in the widest, by over 2 eV, so levels may lie further from one edge or both than is given, and one just inside the true gap may be missed."]}, "run_times": {"this_property": ["Our DFT code, r²SCAN single point (20 atoms, 36 k-points): 11 s on 4 vCPUs (AMD EPYC).", "Our DFT code, HSE06 single point with band energies (20 atoms, 24 k-points, bands at 3 k-points): 56 s on 16 vCPUs (AMD EPYC).", "Our DFT code, r²SCAN single point with band energies (20 atoms, 90 k-points, bands at 4 k-points): 15 s on 4 vCPUs (AMD EPYC).", "Our DFT code, r²SCAN DFPT Γ-point phonons, permittivity and Born charges with their ground state (20 atoms, 36 k-points, further k-points of its own for the field's response): 36 s on 16 vCPUs (AMD EPYC).", "pydefect, finite-size charge corrections, 28 runs: 1 to 3 s each on 4 vCPUs (AMD EPYC), summing to 63 s.", "Its runs, timed or not, include those on the perfect crystal, and the semilocal search for the defect's structures."]}}